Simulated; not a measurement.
{"formula": "RuBi4I2", "space_group": "I4/m", "property": "refractive index and optical absorption", "method": {"name": "r²SCAN with spin–orbit coupling, by independent particles, with the shift that would give HSE06's gap without the coupling, and without excitons, local fields or phonons", "program": "dft", "known_error": "In our tests it missed 15 measured gaps of compounds of Tl, Pb or Bi by 0.4 eV on average, mostly too low, and eight refractive indices were 4% too high."}, "notes": ["Each transition is smeared by 0.1 eV, which limits how well an onset is placed.", "Local fields would lower the index and the absorption most for light polarised perpendicular to its chains.", "The onsets share the error of HSE06's gap. In our tests on 13 compounds of Ru, Rh or Os without moments, to which it gave under 2.3 eV, HSE06's gap was always wider than the measured one, by 0.35 eV on average."], "caution": "The crystal's structure or ground state is in some doubt; see the notes after the results.", "structure": {"cell": {"a": 11.89, "c": 6.785}, "sites": [["Ru", "4e", 0, 0, 0.2098], ["Bi", "8h", 0.0923, 0.177, 0], ["Bi", "8h", 0.3334, 0.4349, 0], ["I", "8h", 0.1066, 0.6446, 0]], "relaxed_in": "r²SCAN+rVV10", "starting_structure": "a calculated one from the Materials Project"}, "values": {"refractive_index_at_long_wavelengths": 3.59, "electronic_permittivity": 12.9, "refractive_index_at_589_nm": 3.75, "refractive_index_at_589_nm_by_polarisation": {"across c": 3.62, "along c": 4.02}, "birefringence_at_long_wavelengths": 0.232, "birefringence_at_589_nm": 0.4, "abbe_number": null, "onset_of_direct_absorption_at_1_per_μm_eV": 1.11, "onset_above_band_gap_eV": 0.08, "onset_of_direct_absorption_at_10_per_μm_eV": 1.42, "direct_absorption_at_589_nm_per_μm": 26, "efficiency_of_an_ideal_solar_cell_0.5_μm_thick_by_direct_absorption_percent": 29.5}, "ground_state": {"method": "r²SCAN+rVV10", "program": "dft", "energy_above_hull_meV_per_atom": 0, "magnetic_order": "none"}, "notes_on_the_results": {"notes": ["Every transition is moved up by 0.43 eV, which without the coupling would make the least direct gap 1.11 eV, as in HSE06. The coupling leaves r²SCAN's least direct gap as it is. It narrows r²SCAN's band gap by 0.05 eV, and the same change turns the 1.08 eV in HSE06 into 1.03 eV.", "Some polarisation reaches 1 per μm at 1.11 eV, and at 1.21 eV all of them do, a spread of 0.10 eV. By axis, it is first reached at 1.11 eV across c and 1.21 eV along c.", "Up to 8 eV, the mean ε₂, smoothed, has a peak of 13 at 4.3 eV.", "Light of 589 nm lies above the direct gap, so the index there is the real part of a complex one, which we haven't tested and which can change fast with the wavelength. The mean index doesn't rise from 656 nm to 486, where it is 3.81 and 3.53, so it has no Abbe number.", "Sunlight (AM1.5G) offers 46.5 mA/cm² above the band gap of 1.03 eV, of which a film 500 nm thick on a mirror, with no reflection at its front, absorbs 43.3 by direct transitions. With only the radiative loss of a perfect absorber with that gap, a film's efficiency would be 29.5%.", "Without the coupling, by the same functional and shift, absorption would reach 1 per μm at 1.28 eV, which is 0.20 eV above its band gap of 1.08 eV; the spread between polarisations would be 0.38 eV; at 589 nm the absorption would be 23 per μm and the index 3.67; a film's efficiency would be 27.3%.", "HSE06's own gap with the coupling is 0.83 eV, where this spectrum takes 1.03.", "The remaining notes are on the crystal's structure and ground state.", "Spin–orbit coupling narrows the gap in r²SCAN+rVV10 little, if at all. In our tests on such compounds of Pb, Bi or Po, that gap was typically 20 to 30% narrower than HSE06's, which may itself be too wide."]}, "run_times": {"this_property": ["r²SCAN single point, 2 runs (14 atoms): 12 s (24 k-points) and 21 s (96 k-points) on 4 vCPUs (AMD EPYC).", "r²SCAN single point with band energies (14 atoms, 45 k-points, bands at 42 k-points): 12 s on 16 vCPUs (AMD EPYC).", "r²SCAN single point with band energies (14 atoms, 45 k-points, bands at 19 k-points): 20 s on 4 vCPUs (AMD EPYC).", "HSE06 single point with band energies (14 atoms, 45 k-points, bands at 6 k-points): 71 s on 16 vCPUs (AMD EPYC).", "HSE06 single point (14 atoms, 45 k-points): 3.0 min on 16 vCPUs (AMD EPYC).", "r²SCAN+SOC single point with band energies (14 atoms, 32 k-points, with a search for the band edges over many further k-points): 22 s on 16 vCPUs (AMD EPYC).", "r²SCAN+SOC ground state and band symmetries (14 atoms, 4×4×4 k-mesh): 2.6 min on 16 vCPUs (AMD EPYC).", "r²SCAN+SOC single point with independent-particle optics (14 atoms, 6×6×6 k-mesh, 12×12×12 k-mesh for the optics, 184 empty bands): 2.1 h on 32 vCPUs (AMD EPYC).", "r²SCAN single point with independent-particle optics (14 atoms, 6×6×6 k-mesh, 12×12×12 k-mesh for the optics, 92 empty bands): 6.6 min on 16 vCPUs (AMD EPYC).", "r²SCAN single point with independent-particle optics (14 atoms, 81 k-points, 92 empty bands): 32 min on 4 vCPUs (AMD EPYC).", "Together these used 74 vCPU-hours."]}}